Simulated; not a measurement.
{"formula": "Sc2Co5NiB2", "space_group": "P4/mbm", "property": "relaxed structure and formation energy", "method": {"name": "r²SCAN", "program": "dft", "known_error": "On magnetic metals in our tests, it missed measured formation enthalpies by 0.08 eV per atom and volumes by 2% on average. Its competing phases and elements may have used any of our builds. Put on one zero, their energies agreed within 0.13 meV per atom in nine of ten, but about one magnetic run in fifty ended in another state."}, "notes": ["A learned potential took the relaxation's first steps, and DFT finished it. No distortion of lower symmetry was looked for, except any that an order of spins or orbitals brings, so the crystal may be unstable against one.", "The hull is built from a list of measured and predicted phases of these elements, in the same method. Most of those were relaxed by a learned potential and then loosely by DFT, which in a few left the potential's cell as it was.", "In our tests the cohesive energies of 22 transition metals missed by 0.4 eV per atom on average, and a compound carries its elements' errors in proportion.", "The states at the Fermi level are averaged over about 0.1 eV.", "A label such as Co1 counts that element's sites, in the structure's order.", "Our list of phases has no other structure of this formula, so none was compared.", "r²SCAN puts the magnetic metals Cr, Fe and Co too low in energy beside many of their compounds, so one that has been made can seem unstable, most of all where that element is among its competing phases. In our tests, the formation energies of CoSb, Co₂P, Zr₂Co, HfCo₂, FeGe, FeSi and Cr₃Si lay about 0.1 to 0.2 eV per atom above measured ones, but those of Pt's alloys with Cr or Fe (CrPt₃, FePt, FePt₃ and Fe₃Pt) lay about as far below.", "r²SCAN can give a metal moments that are too large, or that the real one lacks, and can choose the wrong order."], "caution": "Some of these results are doubtful; see the notes after them.", "values": {"formation_energy_eV_per_atom": -0.319, "energy_above_hull_meV_per_atom": 79, "cohesive_energy_eV_per_atom": 5.19, "band_gap_eV": 0.0, "states_at_fermi_level_per_eV_per_atom": 0.48, "unenhanced_sommerfeld_coefficient_mJ_per_K2_per_mol_of_atoms": 1.14, "density_g_per_cm3": 7.08, "volume_Å3_per_atom": 10.9, "magnetic_order": "ferrimagnetic", "kind_of_order_is_decided_in_this_method": false, "net_moment_μB_per_formula_unit": 2.88, "dimensions_of_bonding": 3, "is_polar": false, "nearest_neighbours_Å": {"Co–B": 2.07, "Co–Ni": 2.45, "Sc–B": 2.47}, "neighbours": {"Sc": "3 B (1 at 2.47 and 2 at 2.61 Å), 10 Co (2 at 2.60, 4 at 2.67 and 4 at 2.72 Å), 2 Sc at 2.93 Å and 2 Ni at 3.18 Å", "Co1": "4 B at 2.08 Å, 4 Co at 2.50 Å and 4 Sc at 2.60 Å", "Co2": "2 B at 2.07 Å (90° apart), 2 Ni at 2.45 Å, 4 Co (1 at 2.50, 1 at 2.61 and 2 at 2.78 Å) and 4 Sc (2 at 2.67 and 2 at 2.72 Å)", "Ni": "8 Co at 2.45 Å, 2 Ni at 2.93 Å and 4 Sc at 3.18 Å", "B": "6 Co (4 at 2.07 and 2 at 2.08 Å) and 3 Sc (1 at 2.47 and 2 at 2.61 Å)"}, "lowest_mixture_of_other_formulas": [{"formula": "ScCo2B2", "space_group": "I4/mmm", "share_of_atoms": 0.5, "formation_energy_eV_per_atom": -0.562, "structure_is_by_analogy": true}, {"formula": "Sc2Co3Ni", "space_group": "R-3m", "share_of_atoms": 0.2, "formation_energy_eV_per_atom": -0.341, "structure_is_from": "Alexandria"}, {"formula": "Co", "share_of_atoms": 0.2}, {"formula": "ScNi2", "space_group": "Fd-3m", "share_of_atoms": 0.1, "formation_energy_eV_per_atom": -0.488, "structure_is_from": "the Materials Project"}], "energy_above_that_mixture_meV_per_atom": 79}, "structure": {"cell": {"a": 8.627, "c": 2.93}, "sites": [["Sc", "4g", 0.1761, 0.6761, 0], ["Co", "2c", 0, 0.5, 0.5], ["Co", "8j", 0.068, 0.2179, 0.5], ["Ni", "2a", 0, 0, 0], ["B", "4g", 0.3785, 0.8785, 0]], "relaxed_in": "r²SCAN", "before_relaxation": {"source": "a calculated one from the Alexandria database", "space_group": "P4/mbm", "cell": {"a": 8.646, "c": 2.977}, "sites": [["Sc", "4g", 0.1763, 0.6763, 0], ["Co", "2c", 0, 0.5, 0.5], ["Co", "8j", 0.0686, 0.2199, 0.5], ["Ni", "2a", 0, 0, 0], ["B", "4g", 0.3792, 0.8792, 0]]}}, "notes_on_the_results": {"notes": ["The formation energy is relative to hcp Sc (ferromagnetic in r²SCAN, unlike the real metal; the moments lower that metal by about 40 meV per Sc atom), ferromagnetic fcc Co (lower in r²SCAN than its usual form), ferromagnetic fcc Ni and α-rhombohedral B.", "The magnetic order is undecided, since the lowest states are too close to rank with confidence."]}, "run_times": {"relaxation_and_ground_state": ["The learned potential PET-OMat, first guess at the structure, which DFT may not use (20 atoms): 9 s on 4 vCPUs (AMD EPYC).", "r²SCAN single point, 2 runs (20 atoms): 23 s (224 k-points, light settings) and 30 s (40 k-points, spin-polarised) on 4 vCPUs (Intel Xeon).", "r²SCAN single point, 55 runs (spin-polarised): from 11 s (20 atoms, 224 k-points, light settings) to 2.4 min (40 atoms, 128 k-points, light settings) on 16 vCPUs, summing to 47 min.", "r²SCAN relaxation (20 atoms, 162 k-points, spin-polarised, 5 steps): 45 s on 16 vCPUs (Intel Xeon).", "r²SCAN single point, 8 runs (spin-polarised, light settings): from 1.9 min to 3.1 min (both of those: 20 atoms, 224 k-points) on 16 vCPUs (Intel Xeon), summing to 20 min.", "r²SCAN single point, 2 runs (20 atoms, 224 k-points, spin-polarised, light settings): 5.2 to 5.3 min each on 32 vCPUs (Intel Xeon).", "r²SCAN relaxation, with its SCF unconverged (40 atoms, 90 k-points, spin-polarised): 18 min on 16 vCPUs (Intel Xeon).", "r²SCAN relaxation (40 atoms, 90 k-points, spin-polarised, 2 steps): 30 min on 32 vCPUs (Intel Xeon).", "r²SCAN single point with band energies (20 atoms, 384 k-points, bands at 125 k-points, spin-polarised): 59 s on 16 vCPUs (Intel Xeon).", "Together these used 45 vCPU-hours."]}}